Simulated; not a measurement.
{"formula": "Ti7Sn4", "space_group": "R-3m", "property": "magnetic ground state among collinear orders", "method": {"name": "r²SCAN", "program": "dft", "known_error": "On metals with no moment on V to Ni or in an f shell in our tests, it told rightly whether a magnet has a net moment or is an antiferromagnet in 4 of 7, gave moments to 7 of 18 that have no magnetic order, and made weak magnets' moments several times too large. Its competing phases and elements may have used any of our builds. Put on one zero, their energies agreed within 0.13 meV per atom in nine of ten, but about one magnetic run in fifty ended in another state."}, "notes": ["The moments are spins alone, and a site's is that within a sphere whose radius is about 0.4 of its atom's shortest bond.", "A label such as Ti1 counts that element's sites, in the structure's order.", "The values with spin–orbit coupling rest on a further run, with no atom moved and the spins started along c. All the others leave it out.", "r²SCAN can give a metal moments that are too large, or that the real one lacks, and can choose the wrong order."], "caution": "Some of these results are doubtful; see the notes after them.", "values": {"magnetic_order": "antiferromagnetic", "kind_of_order_is_decided_in_this_method": true, "net_moment_μB_per_formula_unit": 0.0, "site_moments_μB": {"Ti1": [0.48, -0.48], "Ti2": [0.72, -0.72]}, "with_spin_orbit": {"sizes_of_spin_moments_μB": {"Ti": {"from": 0.52, "to": 0.71}}}, "without_it_on_the_same_k_points": {"sizes_of_spin_moments_μB": {"Ti": {"from": 0.52, "to": 0.71}}}, "list_of_orders": [{"order": "the ground state's order (spins opposed in none of the Ti2–Ti2 pairs at 2.93 Å, all at 3.15 Å, all of the Ti1–Ti2 pairs at 3.72 Å and all of the Ti2–Ti2 pairs at 4.30 Å)", "energy_meV_per_magnetic_atom": -3.6}, {"order": "spins opposed in none of the Ti2–Ti2 pairs at 2.93 Å, none at 3.15 Å, all of the Ti1–Ti2 pairs at 3.72 Å and none of the Ti2–Ti2 pairs at 4.30 Å", "energy_meV_per_magnetic_atom": 0}, {"order": "spins opposed in none of the Ti2–Ti2 pairs at 2.93 Å, all at 3.15 Å and all at 4.30 Å (0.7 μB on only 6/7 of the Ti)", "energy_meV_per_magnetic_atom": 0.0}]}, "structure": {"cell": {"a": 5.735, "c": 22.25}, "sites": [["Ti", "3a", 0, 0, 0], ["Ti", "18h", 0.1625, 0.8375, 0.4402], ["Sn", "6c", 0, 0, 0.1226], ["Sn", "6c", 0, 0, 0.332]], "relaxed_in": "r²SCAN", "starting_structure": "a calculated one from the Open Quantum Materials Database"}, "ground_state": {"method": "r²SCAN", "program": "dft", "energy_above_hull_meV_per_atom": 30}, "notes_on_the_results": {"notes": ["By their coarse meshes of k-points, the list's energies can be several meV off.", "Spins are parallel out to 2.94 Å, and opposed in all of the Ti2–Ti2 pairs at 3.11 Å and in all of the Ti1–Ti2 pairs at 3.73 Å. The spins form alternating (001) layers, 2.4 to 2.7 Å apart.", "This is the lowest state found from 18 collinear starts. The list's distances and energies, per Ti, are from rougher runs with fewer k-points, on the structure relaxed from parallel spins. With the two compared states relaxed and with the full k-points, this state lies 6.3 meV per Ti below the state that parallel spins led to. Some spins of a parallel start turned over by themselves, so there is no relaxed parallel state to compare with. The list leaves out further states, from +5.9 up."]}}